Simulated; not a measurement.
{"formula": "Sc2ZrSn", "space_group": "P4/mmm", "property": "optical response and colour of a metal", "method": {"name": "r²SCAN", "program": "dft", "known_error": "In our tests on 21 metals, its reflectance near 633 nm missed the measured one by 4 percentage points in the median, but by 19 to 28 in copper, TiN and AuAl₂, and in an earlier test by 38 in VN."}, "notes": ["The spectrum is that of independent particles, without local fields or spin–orbit coupling. The free electrons' damping isn't calculated, but taken as 0.1 eV. The transitions between bands are smeared by 0.1 eV, and their lifetimes, which would smooth peaks and dips, are left out.", "A reflectance is a flat surface's at normal incidence, and the colour is that of its mirror reflection in daylight. They and ε are means over polarisations. The film is free-standing and has that mean ε, and the sunlight is AM1.5G. The sphere is far smaller than the wavelength, and a value for a range is a mean over photon energy. The dip is the lowest clear local minimum from 390 to 750 nm, and its place is only rough.", "These are the figures of the magnetic order that is given, and can change much with that order. The plasma energy and colour can be far off if the moments are false.", "The lowest plasmon is taken as the first energy at which ε₁ rises through zero with an ε₂ under 2, or under 5 if that zero is sharp. The strongest peak of energy loss can lie far higher. Over 8 eV ε₁ often grazes zero, so the plasmon can be many eV wide, and another zero could have counted. Its energy hasn't been tested against measurement.", "The remaining notes are on the crystal's structure and ground state.", "r²SCAN can give a metal moments that are too large, or that the real one lacks, and can choose the wrong order."], "values": {"unscreened_plasma_energy_of_free_electrons_eV": 3.56, "least_unscreened_plasma_energy_over_polarisations_eV": 3.4, "polarisation_of_plasmon_and_onset": "none, as they are those of the mean ε", "lowest_plasmon_eV": 14.78, "interband_onset_eV": null, "reflectance_percent": {"450 nm": 49, "550 nm": 45, "633 nm": 43, "650 nm": 45}, "permittivity_at_633_nm": {"ε1": 1.1, "ε2": 12}, "dip_in_reflectance": {"wavelength_nm": 610, "reflectance_percent": 41}, "interband_ε2": {"0.5 eV": 61, "0.75 eV": 45, "1 eV": 33, "1.25 eV": 22, "1.5 eV": 18, "2 eV": 11, "3 eV": 9.8, "5 eV": 10}, "colour_CIELAB": {"L*": 73, "a*": -3, "b*": -4, "C*": 5}, "sunlight_absorbed_by_an_opaque_piece_percent": 45, "daylight_through_a_10_nm_film_percent": 31, "width_of_hyperbolic_range_eV": 0.0, "absorption_of_a_small_sphere_in_water_um2_per_um3": {"400 to 700 nm": 19, "700 to 1350 nm": 7.3}, "mean_interband_ε2_from_800_to_2500_nm": 34}, "structure": {"cell": {"a": 4.513, "c": 4.471}, "sites": [["Sc", "2e", 0, 0.5, 0.5], ["Zr", "1a", 0, 0, 0], ["Sn", "1c", 0.5, 0.5, 0]], "relaxed_in": "r²SCAN", "starting_structure": "a calculated one from the Alexandria database"}, "ground_state": {"method": "r²SCAN", "program": "dft", "energy_above_hull_meV_per_atom": 86, "magnetic_order": "ferromagnetic"}, "notes_on_the_results": {"notes": ["The free electrons' plasma energy is 3.56 eV (3.6 across c and 3.4 along c). The mean ε₁ first rises through zero at 1.89 eV, but with an ε₂ of 12 that is too damped to count as a plasmon. The lowest zero that is sharp, or has little loss, is the plasmon at 14.78 eV.", "Up to 8 eV, the mean ε₂ of the transitions between bands has local peaks of 16 at 2.4 eV and 12 at 4.8 eV. It is already over 1 at 0.3 eV, the lowest energy that is looked at, so no onset is given. A clear window, in which it stays under 1 just above the plasmon, is looked for only where the plasmon lies under 5 eV.", "At 633 nm, depending on the polarisation, it reflects 44% across c and 40% along c, a contrast of 5 points by the unrounded values.", "Between 0.5 and 5 eV, a small sphere of it in water absorbs with its most prominent peak at 1.92 eV, where its cross-section for each volume is 16 μm² per μm³ and ε is 0.67 + 10i for the polarisation that absorbs most. By 5 eV that cross-section has risen further, to 50. The sphere's plasmon needs ε₁ near −3.5 and a small ε₂.", "From 3.11 eV to 3.46 eV, ε₁ is negative for one polarisation and positive for another, and that is the widest of several such stretches. But to count as hyperbolic it has to be larger in size than ε₂ in both, and no such range is 0.05 eV wide. Within that stretch it comes nearest at 3.32 eV, where ε is 0.97 + 8.5i across c and −0.59 + 9.8i along c."]}, "run_times": {"this_property": ["r²SCAN single point with independent-particle optics (4 atoms, 2,304 k-points, 69 bands, k·p interpolation between the k-points, spin-polarised): 2.3 min on 4 vCPUs (Intel Xeon)."]}}